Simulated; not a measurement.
{"formula": "BiInO3", "space_group": "R-3", "property": "spin–orbit splittings at the band edges", "method": {"name": "r²SCAN with spin–orbit coupling", "program": "dft", "known_error": "In our tests on 11 semiconductors with no atom heavier than tellurium, r²SCAN's split-off energies were typically 5% under the measured ones (in Carrier and Wei, arXiv:cond-mat/0403409), while its gaps are usually too narrow, and its spin splittings have had only one test against measurement (Sakano et al., arXiv:1205.3005)."}, "notes": ["The bands, and so the gap, were made self-consistent with spin–orbit coupling, with no atom moved.", "The crystal has an inversion, which with time reversal keeps every level twofold, so no band's spins are split.", "Coordinates of k are in the reciprocal axes of the conventional cell.", "The remaining notes are on the crystal's structure and ground state.", "The gap of an oxide of Zn, Cd, In or tetravalent Sn in r²SCAN is often half the real one.", "With spin–orbit coupling a gap in r²SCAN is usually too narrow, so it needn't be nearer the real one than the gap without."], "structure": {"cell": {"a": 5.832, "c": 14.595}, "sites": [["Bi", "6c", 0, 0, 0.1367], ["In", "6c", 0, 0, 0.3568], ["O", "18f", 0.0425, 0.2968, 0.2491]], "relaxed_in": "r²SCAN", "starting_structure": "a calculated one from the Open Quantum Materials Database"}, "values": {"r²SCAN_gap_without_the_coupling_eV": 2.15, "r²SCAN_gap_with_the_coupling_eV": 1.99, "valence_top_at": "near k = (0, 0.08, 1.42)", "conduction_bottom_at": "zone-boundary point k = (0, 0, 1.5)", "valence_spin_splitting_meV": 0, "valence_spin_splitting_coefficient_α_eV_Å": 0, "conduction_spin_splitting_meV": 0, "conduction_spin_splitting_coefficient_α_eV_Å": 0}, "ground_state": {"method": "r²SCAN", "program": "dft", "energy_above_hull_meV_per_atom": 81, "magnetic_order": "none"}, "notes_on_the_results": {"notes": ["Without the coupling, neither edge is a threefold level that lies clear of the other bands, so no split-off energy is given.", "The remaining notes are on the crystal's structure and ground state.", "Another structure of this formula, one from the Materials Project in space group Pna2_1, lies 52 meV per atom below the crystal."]}, "run_times": {"this_property": ["r²SCAN+SOC single point with band energies (10 atoms, 4×4×4 k-mesh, with a search for the band edges over many further k-points): 7 s on 16 vCPUs (AMD EPYC)."]}}